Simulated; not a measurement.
{"formula": "ScZr3Zn6", "space_group": "P2_1/m", "property": "Bader charges", "method": {"name": "r²SCAN, with Bader's analysis of the density", "program": "our DFT code", "known_error": "In our tests on over 100 crystals, our DFT code's and VASP's mean charges of an element differed by 0.01 e in the median, and by about 0.3 e at most, in perchlorates, where our DFT code's match a calculation with all the electrons."}, "notes": ["Sites are numbered by element in the order of the structure's list, and are given only where an element's atoms differ by 0.05 e or more.", "A Bader charge is not an oxidation state: in a salt it's usually smaller, and in an alloy it also counts how the atoms share the space.", "Our own script averages the atoms' charges, and gives any maximum of the density on a bond between two like atoms of a non-metal or metalloid to those atoms.", "Electrons between the atoms, as in an electride, count as an atom's unless the density has a maximum there."], "values": {"mean_charges_e": {"Sc": 1.43, "Zr": 1.12, "Zn": -0.8}, "charges_of_unlike_sites_e": {"Zr1": 1.23, "Zr2": 1.06, "Zr3": 1.07, "Zn1": -0.99, "Zn2": -0.86, "Zn3": -0.95, "Zn4": -1.05, "Zn5": -0.19, "Zn6": -0.75}, "mean_basin_volumes_Å3": {"Sc": 11.6, "Zr": 16.6, "Zn": 18.9}}, "structure": {"cell": {"a": 8.255, "b": 4.502, "c": 9.711, "beta": 104.68}, "sites": [["Sc", "2e", 0.0559, 0.25, 0.3913], ["Zr", "2e", 0.2351, 0.25, 0.9951], ["Zr", "2e", 0.469, 0.25, 0.6043], ["Zr", "2e", 0.6462, 0.25, 0.2054], ["Zn", "2e", 0.1424, 0.25, 0.6903], ["Zn", "2e", 0.3342, 0.25, 0.2899], ["Zn", "2e", 0.5559, 0.25, 0.9054], ["Zn", "2e", 0.7664, 0.25, 0.5075], ["Zn", "2e", 0.8566, 0.25, 0.8068], ["Zn", "2e", 0.9514, 0.25, 0.1033]], "relaxed_in": "r²SCAN", "starting_structure": "a calculated one from the Alexandria database"}, "ground_state": {"method": "r²SCAN", "program": "our DFT code", "energy_above_hull_meV_per_atom": 85, "magnetic_order": "none"}, "run_times": {"this_property": ["Our DFT code, r²SCAN single point with Bader charges (20 atoms, 270 k-points): 38 s on 16 vCPUs (Intel Xeon)."]}}